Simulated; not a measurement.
{"formula": "PbMgF6", "space_group": "R-3", "property": "refractive index and optical absorption", "method": {"name": "r²SCAN by independent particles, moved to HSE06's gap, without excitons, local fields, phonons or spin–orbit coupling", "program": "dft", "known_error": "In our tests on 54 crystals with direct gaps over 1.2 eV, it missed the refractive index measured below the gap by 3% on average, while Abbe numbers were about a quarter too high, and absorption near the edge was often only half the measured."}, "notes": ["If p, d or f levels of Pb form a band edge, spin–orbit coupling mixes them, which can brighten a weak or forbidden transition, though not one that parity forbids.", "The onsets rest on HSE06's gap, which is too narrow in such halides, and leave out excitons, which lower a real edge and so take back part of that error. In our tests on five, that gap lay from 1.5 eV under the measured edge of absorption to 0.3 above it.", "The remaining notes are on the crystal's structure and ground state.", "The gap of a halide in r²SCAN is typically 25 to 35% too narrow, by our tests."], "caution": "The crystal's structure or ground state is in some doubt; see the notes after the results.", "values": {"refractive_index_at_long_wavelengths": 1.51, "electronic_permittivity": 2.29, "refractive_index_at_589_nm": 1.53, "birefringence_at_long_wavelengths": 0.001, "birefringence_at_589_nm": 0.001, "abbe_number": 46, "onset_of_direct_absorption_at_1_per_μm_eV": 5.65, "onset_above_band_gap_eV": 0.2, "onset_of_direct_absorption_at_10_per_μm_eV": 5.94, "direct_absorption_at_589_nm_per_μm": 0, "efficiency_of_an_ideal_solar_cell_0.5_μm_thick_by_direct_absorption_percent": 0.0}, "structure": {"cell": {"a": 5.185, "c": 14.162}, "sites": [["Pb", "3a", 0, 0, 0], ["Mg", "3b", 0, 0, 0.5], ["F", "18f", 0.0093, 0.3714, 0.2482]], "relaxed_in": "r²SCAN", "starting_structure": "a measured one from the Crystallography Open Database"}, "ground_state": {"method": "r²SCAN", "program": "dft", "energy_above_hull_meV_per_atom": 0, "magnetic_order": "none"}, "notes_on_the_results": {"notes": ["Every transition is moved up by 1.42 eV, which makes the least direct gap 5.49 eV, as in HSE06. The band gap in HSE06 is 5.44 eV, and without phonons nothing is absorbed between the two.", "The transition across r²SCAN's least direct gap, at Γ, is forbidden or nearly so: its Kane energy 2|p|²/m is under 0.01 eV. The first transition at that point whose mean Kane energy is 1 eV or more lies 0.18 eV higher.", "The polarisations' onsets lie close together: their spread, from where one reaches 1 per μm to where all do, is 0.05 eV.", "Up to 12 eV, the mean ε₂, smoothed, has peaks of 2.0 at 6.6 eV and 5.1 at 9.0 eV.", "The remaining notes are on the crystal's structure and ground state.", "Learned potentials relaxed some other structures of this formula and put them higher, and DFT didn't calculate them, so one may still be lower."]}, "run_times": {"this_property": ["HSE06 single point with band energies (8 atoms, 4×4×4 k-mesh, bands at 1 k-point): 13 s on 16 vCPUs (AMD EPYC).", "r²SCAN single point with independent-particle optics, 2 runs (8 atoms, 196 k-points): 5 s (1 k-point for the optics, 15 empty bands) and 93 s (25 empty bands) on 4 vCPUs (AMD EPYC).", "Together these used 10 vCPU-minutes."]}}